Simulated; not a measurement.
{"formula": "WPt6Cu5", "space_group": "Cmmm", "property": "orbital make-up of the electronic states", "method": {"name": "r²SCAN, with Löwdin's projections of the states", "program": "our DFT code", "known_error": "In our tests on 61 crystals, our DFT code and VASP agreed within 0.05 eV on a centre and 1 point on a share nine times in ten, but another choice of orbitals often changes a share by 10 to 60% of itself, and typically moves a centre by 0.1 eV, or by 0.3 for an early metal's d and 0.7 for a metal's p."}, "notes": ["Our DFT code projects the states on free atoms' orbitals, made orthogonal by Löwdin's method, and our own script averages over energy, so counts and shares are approximate.", "A shell's centre is the mean energy of the middle 80% of its filled states, over all its element's atoms, and its marks are the means around their 10% and 90% points. Its count includes its share of the bonds, so a formally empty shell has one too.", "Energies are from the Fermi level, and states are counted down to −12 eV, or −17 for W 5d. A shell may have gaps between its marks, so its centre is a mean and needn't be a level. Weight in a distant band can pull a mark far out, and the centre too.", "Densities of states are of both spins, and are converged to about 5%, except beside narrow peaks and in dips. Those at the Fermi level are averaged over about 0.1 eV, so beside a steep edge they take in its tail.", "The rest of the states lies in shells that aren't named, such as most elements' outer s, or in no orbital, as between the atoms. Most metals' empty p shells aren't projected on, so their neighbours' counts and shares take in part of that weight.", "These states are calculated without spin–orbit coupling, which would split Pt 5d and W 5d."], "values": {"filled_shells": {"W 5d": {"electrons_per_atom": 4.8, "centre_eV": -4.31, "lower_mark_eV": -6.7, "upper_mark_eV": -1.0}, "Pt 5d": {"electrons_per_atom": 9.0, "centre_eV": -3.73, "lower_mark_eV": -6.1, "upper_mark_eV": -1.2}, "Cu 3d": {"electrons_per_atom": 9.7, "centre_eV": -2.65, "lower_mark_eV": -4.6, "upper_mark_eV": -1.3}}, "states_at_the_fermi_level_per_eV_per_atom": 0.48, "mean_states_per_eV_per_atom_in_ranges_from_the_fermi_level": {"−1.5 to 0 eV": 0.99, "−0.3 to 0 eV": 0.42, "0 to 0.3 eV": 0.47, "0 to 1.5 eV": 0.5}, "shares_at_the_fermi_level_percent": {"Pt 5d": 40, "W 5d": 18, "Cu 3d": 17, "the rest": 25}, "states_at_the_fermi_level_per_eV_per_atom_of_its_element": {"W 5d": 1.04, "Pt 5d": 0.38, "Cu 3d": 0.2}}, "structure": {"cell": {"a": 3.91, "b": 11.73, "c": 7.23}, "sites": [["W", "2a", 0, 0, 0], ["Pt", "4l", 0, 0.5, 0.2454], ["Pt", "8n", 0, 0.1665, 0.2504], ["Cu", "2d", 0, 0, 0.5], ["Cu", "4i", 0, 0.3327, 0], ["Cu", "4j", 0, 0.3353, 0.5]], "relaxed_in": "r²SCAN", "starting_structure": "a calculated one from the Alexandria database"}, "ground_state": {"method": "r²SCAN", "program": "our DFT code", "energy_above_hull_meV_per_atom": 10, "magnetic_order": "none"}, "notes_on_the_results": {"notes": ["Within 1.5 eV of the Fermi level the density of states, per eV and atom and averaged over about 0.1 eV, is highest (1.75) at −1.40 eV. Within 1.5 eV of the Fermi level it is lowest (0.34) at +1.25 eV."]}, "run_times": {"this_property": ["Our DFT code, r²SCAN single point with density of states (12 atoms, 500 k-points, 2,916-point k-mesh for the density of states): 56 s on 16 vCPUs (AMD EPYC)."]}}